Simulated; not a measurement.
{"formula": "OsSi", "space_group": "P2_13", "property": "lattice thermal conductivity", "of": {"temperature_K": 600}, "method": {"name": "the phonons' Boltzmann equation with three-phonon, four-phonon and isotope scattering, and wave-like tunnelling between branches, on forces from r²SCAN", "program": "The DFT code, phono3py 4.13 and FourPhonon 1.3, with our own scripts for the force constants", "known_error": "In our test of r²SCAN near 300 K on 44 crystals that are bonded in three dimensions, it lay typically 13% above single crystals' measured values and 50% above polycrystals', and one in ten was off by a factor of 2."}, "notes": ["The conductivity is a mean over directions, for the perfect lattice as it is at 0 K, whether or not that survives to this temperature.", "The force constants were fitted to the forces in 108 randomly displaced supercells, with Born charges found by perturbation theory with r²SCAN.", "The strongest bonds set the cubic forces' share, which says little of a loosely held atom.", "The carriers' medians are weighted by the heat that each mode carries, and that of the free path needn't be the product of the other two. These medians follow whichever modes still carry the heat, so more scattering can raise them.", "Branches are counted from the lowest at each wavevector.", "The phonons' mesh has 1,331 wavevectors, and a listed mode's share of the heat is that of all its equivalent wavevectors together. The modes nearest Γ also stand for the longer waves that the mesh misses, so their shares, and those of the lowest frequencies, depend on the mesh.", "Tunnelling between branches is in the conductivity, and is left out of the shares of the heat and of the medians.", "The grains' walls are taken to scatter every phonon.", "Wavevectors q are in the reciprocal axes of the conventional cell.", "The values leave out spin–orbit coupling.", "The remaining notes are on the crystal's structure and ground state.", "In an intermetallic compound, boride, carbide or silicide of a transition metal, the gap in r²SCAN can be too wide as well as too narrow.", "With spin–orbit coupling a gap in r²SCAN is usually too narrow, so it needn't be nearer the real one than the gap without."], "structure": {"cell": {"a": 4.758}, "sites": [["Os", "4a", 0.1264, 0.1264, 0.1264], ["Si", "4a", 0.4145, 0.4145, 0.4145]], "relaxed_in": "r²SCAN", "starting_structure": "a measured one from the Crystallography Open Database"}, "values": {"conductivity_W_per_m_K": 7.9, "isotopically_pure_conductivity_W_per_m_K": 8.0, "conductivity_in_100_nm_grains_W_per_m_K": 5.9, "frequency_below_which_heat_is_carried_in_100_nm_grains_cm-1": {"50%": 83, "90%": 174}, "percent_of_heat_by_the_lowest_three_branches_in_100_nm_grains": 65, "lattice_thermal_diffusivity_mm2_per_s": 2.7, "isochoric_heat_capacity_MJ_per_m3_K": 2.96, "heat_carriers": {"median_free_path_nm": 22, "median_speed_km_per_s": 2.4, "median_lifetime_ps": 8.2, "percent_of_heat_capacity_that_carries_half_the_heat": 2.3}, "frequency_below_which_heat_is_carried_cm-1": {"50%": 74, "90%": 161}, "percent_of_heat_by_frequency_cm-1": {"0 to 40": 18, "40 to 60": 15, "60 to 80": 24, "80 to 100": 12, "100 to 120": 7, "120 to 140": 6, "140 to 160": 7, "160 to 180": 4, "180 to 200": 4, "over 200": 3}, "percent_of_heat_by_branch": {"1": 26, "2": 24, "3": 22, "4": 4, "5": 5, "6": 3, "7 to 24": 15}, "modes_that_carry_the_most_heat": [{"branch": 3, "at": "q = (1/11, 1/11, 0)", "equivalent_wavevectors": 12, "frequency_cm-1": 48, "speed_km_per_s": 5.0, "lifetime_ps": 21, "percent_of_heat": 3.8}, {"branch": 3, "at": "q = (1/11, 0, 0)", "equivalent_wavevectors": 6, "frequency_cm-1": 28, "speed_km_per_s": 4.3, "lifetime_ps": 46, "percent_of_heat": 3.6}, {"branch": 2, "at": "q = (1/11, 0, 0)", "equivalent_wavevectors": 6, "frequency_cm-1": 22, "speed_km_per_s": 3.5, "lifetime_ps": 67, "percent_of_heat": 3.3}, {"branch": 1, "at": "q = (1/11, 0, 0)", "equivalent_wavevectors": 6, "frequency_cm-1": 22, "speed_km_per_s": 3.4, "lifetime_ps": 58, "percent_of_heat": 2.8}, {"branch": 2, "at": "q = (1/11, 1/11, 0)", "equivalent_wavevectors": 12, "frequency_cm-1": 32, "speed_km_per_s": 3.4, "lifetime_ps": 32, "percent_of_heat": 2.7}, {"branch": 3, "at": "q = (2/11, 1/11, 1/11)", "equivalent_wavevectors": 24, "frequency_cm-1": 80, "speed_km_per_s": 4.4, "lifetime_ps": 11, "percent_of_heat": 2.3}, {"branch": 3, "at": "q = (1/11, 1/11, 1/11)", "equivalent_wavevectors": 8, "frequency_cm-1": 61, "speed_km_per_s": 5.1, "lifetime_ps": 18, "percent_of_heat": 1.9}, {"branch": 3, "at": "q = (2/11, 0, 1/11)", "equivalent_wavevectors": 12, "frequency_cm-1": 70, "speed_km_per_s": 4.5, "lifetime_ps": 13, "percent_of_heat": 1.5}], "heat_capacity_weighted_anharmonic_linewidth_percent_of_frequency": 1.1, "cubic_forces_at_classical_thermal_displacements_percent_of_harmonic": 18, "four_phonon_percent_of_heat_carrying_phonons_scattering": 10, "tunnelling_percent_of_conductivity": 2}, "ground_state": {"method": "r²SCAN", "program": "dft", "energy_above_hull_meV_per_atom": 0, "magnetic_order": "none"}, "notes_on_the_results": {"notes": ["The conductivity would be 12% higher without four-phonon scattering, and 2% lower in the relaxation-time approximation.", "Our own correction for the longest sound waves, which phono3py's mesh samples poorly, gives 8% of the conductivity.", "By the fitted force constants, the lowest optical mode at Γ is 124 cm⁻¹, with 99% of its kinetic energy on Os; and the lowest mode of the waves that double the cell, at M, is 79 cm⁻¹, with 91% of its kinetic energy on Os. A mode can be low because its atoms are heavy, so these shares needn't show which atom is held most loosely.", "A separate calculation of its harmonic spectrum, by frozen waves, found no imaginary mode at its own wavevectors."]}, "run_times": {"this_property": ["Drawing of randomly displaced supercells: 1 s on 4 vCPUs (AMD EPYC).", "r²SCAN single point, 34 runs: from 8 s (40 atoms, 16 k-points) to 15 s (24 atoms, 60 k-points) on 16 vCPUs (AMD EPYC), summing to 6.1 min.", "r²SCAN single point, 78 runs: from 11 s (24 atoms, 18 k-points) to 32 s (40 atoms, 12 k-points) on 4 vCPUs (AMD EPYC), summing to 27 min.", "r²SCAN DFPT permittivity and Born charges with their ground state (8 atoms, 432 k-points, further k-points of its own for the field's response): 13 s on 16 vCPUs (AMD EPYC).", "phono3py and FourPhonon, phonon Boltzmann transport with three-phonon scattering and randomly sampled four-phonon processes, after a fit of force constants to given forces (8 atoms, 1,331 three-phonon q-points): 2.0 min on 16 vCPUs (Intel Xeon).", "Together these used 4.0 vCPU-hours."]}}